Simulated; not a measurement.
{"material": "amorphous Zr₅₈Bi₁₉Ti₁₆Hf₇ oxide", "nominal_atomic_percent": {"Bi": 6.54, "Hf": 2.41, "O": 65.58, "Ti": 5.51, "Zr": 19.97}, "how_its_cells_were_made": "The learned potential PET-MAD-S 1.6 cooled 6 melts of about 100 atoms (starting temperature 3500 to 4300 K) at 77 to 260 K/ps, with its pressure corrected to DFT's, to 45% of their starting temperature, and then to 300 K in a few ps. VASP, in r²SCAN+rVV10 without spin, then relaxed each glass's atoms and volume at 0 K. Springs kept the hot anions from pairing. So fast a quench leaves more disorder than a real glass has, and the composition may really crystallise or unmix.", "cells": 6, "density": {"method": "The volume that VASP's r²SCAN+rVV10 gave after the learned potential's quench.", "known_error": "It was 4% from the measured density (root mean square) in 45 oxide glasses and dense films.", "g_per_cm3": 6.23}, "thermal_conductivity": {"method": "Calculated by the harmonic theory of Allen and Feldman, in r²SCAN+rVV10 without spin, by our plane-wave PAW DFT code. That relaxed each cell's atoms again at its volume, to 0.003 eV/Å, and found its force constants by perturbation theory, at 500 eV and Γ. They were interpolated to 4×4×4 wavevectors, with the long-ranged forces of the Born charges. A mode's diffusivity sums its couplings to the others by the heat flux, and we gave that sum's delta function a Gaussian's standard deviation of 1 to 1.1 meV, which is four spacings of the lower half of the modes. The modes have Bose–Einstein statistics, and the structure is frozen at every temperature. Anharmonicity, the long free paths of sound waves, any electrons' heat and a film's interfaces are left out.", "known_error": "It usually reads low, and it failed its check on films. For about 55 bulk oxide glasses at room temperature, it gave a median 0.8 of the measured value, and 0.65 to 1.1 for eight in ten. About a quarter of those were measured as diffusivities, which we multiplied by our own heat capacities. For 19 oxide and nitride films the median was 0.8 too, but that range was 0.5 to 1.6, and it predicted the changes between one laboratory's films no better than assuming none. In–Zn and In–Ga–Zn oxides read 0.45 to 0.75, and no oxide of Hf or Zr could be checked. Other temperatures are nearly unchecked, and the cold values can be much lower still, as Si₃N₄'s was at 100 K.", "numerical_tests": "In tests on three to fourteen oxide cells each, other k-points, a higher cutoff or HSE06 moved the value at 300 K by under 2%. Twice the atoms moved Al₂O₃'s by 2%, and SiO₂'s by −1 ± 8%. VASP's force constants, with our own sum, agreed within 3% in two cells.", "cautions": ["Some of these results are doubtful; see the notes after them."], "at_300_k_w_per_m_k": 0.866, "its_standard_error_over_the_cells": 0.01, "by_cell_at_300_k_w_per_m_k": {"1": 0.873, "2": 0.888, "3": 0.845, "4": 0.832, "5": 0.892, "6": 0.869}, "thermal_diffusivity_at_300_k_mm2_per_s": 0.358, "by_temperature_w_per_m_k": {"100 K": 0.404, "150 K": 0.582, "200 K": 0.712, "250 K": 0.802, "300 K": 0.866, "400 K": 0.945, "500 K": 0.988, "600 K": 1.01}, "notes_on_the_results": {"cautions": ["In cells 1 and 6, some interpolated modes away from Γ are imaginary, and are left out."]}}, "minimum_thermal_conductivity": {"method": "Cahill and Pohl's formula, for comparison, with the speeds of sound from Voigt's averages of VASP's r²SCAN+rVV10 elastic constants. For those a learned potential proposed how the ions follow a strain.", "known_error": "For about 75 oxides and nitrides, the value at 300 K was a median 1.0 times the measured one, and 0.7 to 1.6 for eight in ten. Such cells' Young's moduli average about a fifth under the measured ones, so the speeds are probably a tenth low.", "longitudinal_and_transverse_speeds_km_per_s": [5.06, 2.64], "at_300_k_w_per_m_k": 0.92, "at_high_temperature_w_per_m_k": 1.0}, "thermodynamics": {"method": "Our harmonic sums over the same r²SCAN+rVV10 modes of our DFT code, at constant volume.", "known_error": "They weren't checked against measurements. They leave out anharmonicity, expansion, the glass transition and the configurational entropy.", "heat_capacity_j_per_g_k": {"100 K": 0.161, "150 K": 0.244, "200 K": 0.309, "250 K": 0.355, "300 K": 0.389, "400 K": 0.431, "500 K": 0.454, "600 K": 0.469}, "vibrational_entropy_at_300_k_j_per_k_and_mole_of_atoms": 20.4, "zero_point_energy_mev_per_atom": 65.6}, "vibrations": {"method": "Our sums over the same harmonic r²SCAN+rVV10 modes and Allen–Feldman diffusivities of our DFT code, with the cells pooled. A participation ratio is 1 where all atoms share a mode's energy equally.", "known_error": "They weren't checked against measurements. In four cells of various glasses, VASP's wavenumbers agreed within about 5 cm⁻¹ (root mean square). So small a cell describes the lowest band poorly, and overstates a localised mode's participation ratio.", "columns": ["per cent of the modes", "their mean diffusivity in mm²/s", "per cent of the conductivity at 300 K", "their mean participation ratio at Γ", "per cent of the infrared intensity at Γ, by the Born charges of every cell"], "by_wavenumber_per_cm": {"0 to 50": [2.0, 0.719, 5.2, 0.13, 0.2], "50 to 100": [7.8, 0.395, 11.1, 0.16, 1.2], "100 to 150": [8.6, 0.4, 12.1, 0.31, 2.4], "150 to 200": [9.0, 0.407, 12.6, 0.39, 3.9], "200 to 250": [9.1, 0.376, 11.3, 0.41, 7.7], "250 to 300": [8.7, 0.351, 9.6, 0.42, 10.1], "300 to 350": [8.0, 0.329, 7.9, 0.42, 15.3], "350 to 400": [7.7, 0.329, 7.1, 0.41, 12.2], "400 to 450": [7.5, 0.321, 6.2, 0.37, 12.6], "450 to 500": [6.9, 0.294, 4.9, 0.34, 9.0], "500 to 550": [6.5, 0.284, 4.0, 0.31, 8.9], "550 to 600": [4.9, 0.274, 2.7, 0.3, 5.7], "600 to 650": [3.3, 0.272, 1.7, 0.27, 3.5], "650 to 700": [3.2, 0.307, 1.6, 0.28, 2.2], "700 to 750": [3.0, 0.293, 1.3, 0.23, 2.0], "750 to 800": [2.3, 0.206, 0.6, 0.15, 1.8], "800 to 850": [1.2, 0.116, 0.2, 0.06, 1.0], "850 to 900": [0.2, 0.081, 0.0, 0.05, 0.2], "900 to 950": [0.1, 0.078, 0.0, 0.02, 0.2]}}, "dielectric_response": {"method": "Perturbation theory in r²SCAN+rVV10 by our DFT code, on a shifted 2×2×2 mesh, with the ions' part from the harmonic modes at Γ. One soft mode can dominate that part in a cell, so these are medians over every cell.", "known_error": "These weren't themselves checked against measurements. In 356 oxide cells both constants were a median 2% above those of a method in VASP, whose static constant erred by about 25% against measured oxides. That one was 1.6 to 1.8 times too high for five of nine films with much La or Zr, and only 0.4 to 0.6 of the four highest measured constants, those of Nb₂O₅, SrTa₂O₆, LaLuO₃ and a bismuth borate.", "electronic_dielectric_constant": 4.96, "static_dielectric_constant": 25.9, "mean_born_charges_e": {"Bi": 4.38, "Hf": 4.97, "O": -2.63, "Ti": 4.73, "Zr": 5.29}}, "notes_on_the_results": {"remarks": ["2 of the 6 melts showed Bragg peaks at first, and ended amorphous only when cooled again, faster."]}, "run_times": ["r²SCAN+rVV10 relaxation, perturbation theory with a field and Allen–Feldman sums in our DFT code, 6 runs (99 to 102 atoms): 518 to 664 s each on 16 vCPUs (AMD EPYC)."]}